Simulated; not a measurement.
{"formula": "ZnGeO3", "space_group": "C2/c", "property": "band gap", "method": {"name": "HSE06, without phonons or spin–orbit coupling, but for the values that name the coupling", "program": "dft", "known_error": "In our tests on 31 oxides and halides of Zn, Cd, Ga, In, Ge, Sn or Sb, HSE06's gap was nearly always narrower than the measured one, by 0.55 eV on average."}, "notes": ["HSE06's band edges were sought on its k-mesh, at points where the ground state's bands lie at or near their edges, and where its own levels pointed to a narrower gap. So a place that symmetry doesn't fix is usually taken from those bands, and is only rough.", "Coordinates of k are in the reciprocal axes of the conventional cell."], "caution": "The crystal's structure or ground state is in some doubt; see the notes after the results.", "structure": {"cell": {"a": 9.75, "b": 9.071, "c": 5.186, "beta": 102.93}, "sites": [["Zn", "4e", 0, 0.0948, 0.25], ["Zn", "4e", 0, 0.7357, 0.25], ["Ge", "8f", 0.1997, 0.4074, 0.2804], ["O", "8f", 0.1165, 0.0895, 0.6337], ["O", "8f", 0.117, 0.2567, 0.1129], ["O", "8f", 0.1411, 0.4332, 0.5813]], "relaxed_in": "r²SCAN", "starting_structure": "a calculated one from the Alexandria database"}, "values": {"band_gap_eV": 3.87, "gap_type": "indirect", "valence_top_at": "near k = (0.22, 0, −0.36)", "conduction_bottom_at": "Γ", "least_direct_gap_eV": 4.03, "least_direct_gap_at": "Γ", "band_gap_with_spin_orbit_eV": 3.87}, "ground_state": {"method": "r²SCAN", "program": "dft", "energy_above_hull_meV_per_atom": 35, "band_gap_eV": 2.58, "magnetic_order": "none"}, "notes_on_the_results": {"notes": ["Spin–orbit coupling doesn't change the gap in r²SCAN on this structure, and so is taken not to change HSE06's.", "The remaining notes are on the crystal's structure and ground state.", "The crystal's relaxation moved far from the starting structure.", "Another structure of this formula, one from the Materials Project in space group R-3, lies 19 meV per atom below the crystal."]}, "run_times": {"this_property": ["HSE06 single point with band energies (20 atoms, 54 k-points, bands at 6 k-points): 37 s on 16 vCPUs (AMD EPYC).", "r²SCAN+SOC single point with band energies (20 atoms, 48 k-points, with a search for the band edges over many further k-points): 15 s on 16 vCPUs (AMD EPYC).", "Together these used 14 vCPU-minutes.", "Of these, the runs added for a study of the band edges with spin–orbit coupling (methods run: r²SCAN+SOC) used 4.0 vCPU-minutes.", "A calculation may also rest on runs that weren't added for it."]}}